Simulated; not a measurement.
{"formula": "NaV3O6", "space_group": "P-1", "property": "band gap", "method": {"name": "HSE06, without phonons or spin–orbit coupling", "program": "dft", "known_error": "In our tests on seven magnetic oxides of Ti or V, HSE06's gap was 0.9 to 2.2 eV wider than the measured one."}, "notes": ["The least direct gap is taken within one spin.", "HSE06's band edges were sought on its k-mesh, at points where the ground state's bands lie at or near their edges, and where its own levels pointed to a narrower gap. So a place that symmetry doesn't fix is usually taken from those bands, and is only rough.", "HSE06 can hold up moments and open a false gap in a compound that is really a metal, as many with one d electron or a mixed valence are.", "Coordinates of k are in the reciprocal axes of the conventional cell.", "The remaining notes are on the crystal's structure and ground state.", "r²SCAN+U can choose the wrong magnetic order, or give one to a crystal that really has none."], "values": {"band_gap_eV": 1.58, "gap_type": "indirect", "valence_top_at": "zone-boundary point k = (0.5, 0, 0.5)", "conduction_bottom_at": "near k = (0.25, 0, 0.5)", "least_direct_gap_eV": 1.7, "least_direct_gap_at": "near k = (−0.38, 0.25, 0.25)", "sizes_of_the_largest_moments_within_atomic_spheres_μB": {"V": 1.48}}, "structure": {"cell": {"a": 2.976, "b": 8.321, "c": 9.264, "alpha": 73.17, "beta": 89.02, "gamma": 89.16}, "sites": [["Na", "2i", 0.2167, 0.3388, 0.4543], ["V", "2i", 0.2434, 0.6688, 0.9418], ["V", "2i", 0.2544, 0.0279, 0.3505], ["V", "2i", 0.2903, 0.2755, 0.791], ["O", "2i", 0.2387, 0.8101, 0.0769], ["O", "2i", 0.2396, 0.0865, 0.7092], ["O", "2i", 0.2562, 0.8729, 0.5532], ["O", "2i", 0.2544, 0.2188, 0.1898], ["O", "2i", 0.2572, 0.4434, 0.9116], ["O", "2i", 0.3261, 0.6158, 0.3462]], "relaxed_in": "r²SCAN+U (U = 1 eV on V)", "starting_structure": "a calculated one from the Alexandria database"}, "ground_state": {"method": "r²SCAN+U", "program": "dft", "energy_above_hull_meV_per_atom": 51, "band_gap_eV": 0.58, "magnetic_order": "ferromagnetic"}, "notes_on_the_results": {"notes": ["Both edges belong to the majority spin."]}, "run_times": {"this_property": ["HSE06 single point (20 atoms, 32 k-points, spin-polarised): 59 s on 16 vCPUs (Intel Xeon)."]}}